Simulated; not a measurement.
{"formula": "Sc4NiIr2", "space_group": "R-3m", "property": "relaxed structure and formation energy", "method": {"name": "r²SCAN", "program": "our DFT code", "known_error": "On alloys and other crystals with few anions or none in our tests, it missed measured formation enthalpies by 0.05 eV per atom and volumes by 1.5% on average. Its competing phases and elements may have used any of our builds. Put on one zero, their energies agreed within 0.13 meV per atom in nine of ten, but about one magnetic run in fifty ended in another state."}, "notes": ["A learned potential took the relaxation's first steps, and DFT finished it. No distortion of lower symmetry was looked for, except any that an order of spins or orbitals brings, so the crystal may be unstable against one.", "The values with spin–orbit coupling rest on a further run, with no atom moved. All the others leave it out. In our tests on six compounds, our DFT code and VASP differed by 0.01 eV per atom on average in the coupling's effect on the formation energy.", "The hull is built from a list of measured and predicted phases of these elements, in the same method. Most of those were relaxed by a learned potential and then loosely by DFT, which in a few left the potential's cell as it was.", "In our tests the cohesive energies of 22 transition metals missed by 0.4 eV per atom on average, and a compound carries its elements' errors in proportion.", "The states at the Fermi level are averaged over about 0.1 eV.", "A label such as Sc1 counts that element's sites, in the structure's order.", "The formation energy is relative to hcp Sc (ferromagnetic in r²SCAN, unlike the real metal; the moments lower that metal by about 40 meV per Sc atom), ferromagnetic fcc Ni and fcc Ir.", "Our list of phases has no other structure of this formula, so none was compared."], "structure": {"cell": {"a": 4.494, "c": 21.959}, "sites": [["Sc", "6c", 0, 0, 0.1266], ["Sc", "6c", 0, 0, 0.3775], ["Ni", "3a", 0, 0, 0], ["Ir", "6c", 0, 0, 0.2523]], "relaxed_in": "r²SCAN", "before_relaxation": {"source": "a calculated one from the Alexandria database", "space_group": "R-3m", "cell": {"a": 4.524, "c": 22.081}, "sites": [["Sc", "6c", 0, 0, 0.1266], ["Sc", "6c", 0, 0, 0.3773], ["Ni", "3a", 0, 0, 0], ["Ir", "6c", 0, 0, 0.2519]]}}, "values": {"formation_energy_eV_per_atom": -0.846, "energy_above_hull_meV_per_atom": 0, "cohesive_energy_eV_per_atom": 5.85, "band_gap_eV": 0.0, "states_at_fermi_level_per_eV_per_atom": 0.51, "unenhanced_sommerfeld_coefficient_mJ_per_K2_per_mol_of_atoms": 1.19, "density_g_per_cm3": 8.08, "volume_Å3_per_atom": 18.29, "magnetic_order": "none", "formation_energy_with_spin_orbit_eV_per_atom": -0.835, "band_gap_with_spin_orbit_eV": 0.0, "states_at_fermi_level_with_spin_orbit_per_eV_per_atom": 0.55, "dimensions_of_bonding": 3, "is_polar": false, "nearest_neighbours_Å": {"Sc–Ir": 2.72, "Sc–Ni": 2.77}, "neighbours": {"Sc1": "4 Ir (1 at 2.76 and 3 at 2.78 Å), 1 Ni at 2.78 Å and 6 Sc (3 at 3.14 and 3 at 3.16 Å)", "Sc2": "4 Ir (3 at 2.72 and 1 at 2.75 Å), 3 Ni at 2.77 Å and 6 Sc (3 at 3.16 and 3 at 3.24 Å)", "Ni": "8 Sc (6 at 2.77 and 2 at 2.78 Å) and 6 Ir at 3.15 Å", "Ir": "8 Sc at 2.72 to 2.78 Å and 3 Ni at 3.15 Å"}, "lowest_mixture_of_other_formulas": [{"formula": "Sc2NiIr", "space_group": "Fm-3m", "share_of_atoms": 0.571, "formation_energy_eV_per_atom": -0.826, "structure_is_from": "the Materials Project"}, {"formula": "Sc11Ir4", "space_group": "Fm-3m", "share_of_atoms": 0.306, "formation_energy_eV_per_atom": -0.746, "structure_is_from": "the Materials Project"}, {"formula": "ScIr", "space_group": "Pm-3m", "share_of_atoms": 0.122, "formation_energy_eV_per_atom": -1.122, "structure_is_from": "the Materials Project"}], "energy_above_that_mixture_meV_per_atom": -8}, "notes_on_the_results": {"notes": ["The relaxed crystal is itself among the listed phases, one from Alexandria.", "No lower state came from starting with parallel spins."]}, "run_times": {"relaxation_and_ground_state": ["The learned potential PET-OMat, first guess at the structure, which DFT may not use (7 atoms): 9 s on 4 vCPUs (AMD EPYC).", "Our DFT code, r²SCAN single point, 5 runs (7 atoms): from 7 s (256 k-points, light settings) to 16 s (864 k-points) on 4 vCPUs (AMD EPYC), summing to 56 s.", "Our DFT code, r²SCAN relaxation (7 atoms, 338 k-points, 4 steps): 13 s on 4 vCPUs (AMD EPYC).", "Our DFT code, r²SCAN single point with band energies (7 atoms, 392 k-points, bands at 180 k-points): 20 s on 4 vCPUs (AMD EPYC).", "Our DFT code, r²SCAN single point with density of states (7 atoms, 196 k-points, 1,568-point k-mesh for the density of states): 12 s on 4 vCPUs (AMD EPYC).", "Our DFT code, r²SCAN+SOC single point with density of states (7 atoms, 196 k-points, 1,568-point k-mesh for the density of states): 16 s on 16 vCPUs (AMD EPYC).", "Together these used 12 vCPU-minutes."]}}